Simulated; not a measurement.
{"formula": "La2Pd2Pt6Sb", "space_group": "Amm2", "property": "Mössbauer parameters", "of": {"nucleus": "121Sb"}, "method": {"name": "r²SCAN", "program": "dft", "known_error": "In our tests its isomer shifts missed 16 measured ones by 0.5 mm/s on average, and its quadrupole couplings missed 83 measured ones of various elements, three of them Sb's, by 10% in the median."}, "notes": ["The parameters are for atoms at rest. Velocities are for the γ ray of 37.13 keV. The coupling is eQVzz, for the ground level's tabulated quadrupole moment Q of −543 mb (Stone, IAEA, INDC(NDS)-0833, 2021).", "The isomer shift is against InSb, from the density at the nucleus by a straight line that is fitted to the measured shifts of 16 sites. In our tests that line put InSb itself at +0.47 mm/s, and not at zero. How well it ranks similar crystals hasn't been tested.", "Spin–orbit coupling is left out, which can move the gradients at and beside Pt and Sb. In our tests it moved some heavy elements' by next to nothing, and Bi's in Bi₂Se₃ by over half."], "structure": {"cell": {"a": 4.367, "b": 18.151, "c": 5.526}, "sites": [["La", "4d", 0, 0.1294, 0], ["Pd", "4e", 0.5, 0.1189, 0.4671], ["Pt", "2a", 0, 0, 0.4484], ["Pt", "2b", 0.5, 0, 0.1523], ["Pt", "4d", 0, 0.2058, 0.4887], ["Pt", "4e", 0.5, 0.2485, 0.7361], ["Sb", "2b", 0.5, 0, 0.7062]], "relaxed_in": "r²SCAN", "starting_structure": "a calculated one, made by putting other elements into a structure from the Materials Project or the Crystallography Open Database and relaxing it with the learned potential PET-OMat"}, "values": {"sites": {"Sb": {"isomer_shift_mm_per_s": 2.41, "quadrupole_coupling_mm_per_s": -1.94, "Vzz_1e21_V_per_m2": 4.43, "asymmetry": 0.38, "Vzz_axis": "along a"}}}, "ground_state": {"method": "r²SCAN", "program": "dft", "energy_above_hull_meV_per_atom": 22, "magnetic_order": "none"}, "notes_on_the_results": {"notes": ["By Löwdin's projections, Sb's valence shell holds 1.51 s and 3.43 p electrons, of which the p orbital along the axis of Vzz holds 1.15 electrons, and the two across it 1.14 each on average. These counts move charge from anions to cations, so they compare only between sites with like neighbours, and to about 0.03 electron. In our tests an imbalance of under 0.2 electron followed the gradient poorly. In a few test crystals an s electron was worth about −19 mm/s of shift, and a p electron +1."]}, "run_times": {"this_property": ["r²SCAN single point with electric field gradients (11 atoms, 864 k-points): 32 s on 16 vCPUs (AMD EPYC).", "r²SCAN single point with electric field gradients (11 atoms, 384 k-points): 60 s on 4 vCPUs (AMD EPYC).", "r²SCAN single point (11 atoms, 384 k-points): 83 s on 4 vCPUs (AMD EPYC).", "Together these used 18 vCPU-minutes."]}}